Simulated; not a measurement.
{"formula": "NaCuCdS2", "space_group": "P3m1", "property": "orbital make-up of the electronic states", "method": {"name": "r²SCAN, with Löwdin's projections of the states", "program": "our DFT code", "known_error": "In our tests on 61 crystals, our DFT code and VASP agreed within 0.05 eV on a centre and 1 point on a share nine times in ten, but another choice of orbitals often changes a share by 10 to 60% of itself, and typically moves a centre by 0.1 eV, or by 0.3 for an early metal's d and 0.7 for a metal's p."}, "notes": ["Our DFT code projects the states on free atoms' orbitals, made orthogonal by Löwdin's method, and our own script averages over energy, so counts and shares are approximate.", "A shell's centre is the mean energy of the middle 80% of its filled states, over all its element's atoms, and its marks are the means around their 10% and 90% points. Its count includes its share of the bonds, so a formally empty shell has one too.", "In our tests against measurement (in arXiv:1505.05245 and arXiv:2007.11150), r²SCAN put the d states of Zn and Cd 1.6 to 3.2 eV too high.", "Energies are from the valence-band top, and states are counted down to −12 eV, or −17 for Cd 4d and S 3p. A shell may have gaps between its marks, so its centre is a mean and needn't be a level. Weight in a distant band can pull a mark far out, and the centre too.", "The shares of the highest filled and the lowest empty state are means over any states that are degenerate with them. Those within 0.3 eV can differ, since a flatter band nearby can outweigh that state.", "The remaining notes are on the crystal's structure and ground state.", "r²SCAN puts Cu's and Ag's filled d levels too high, so such a compound's gap is typically 0.6 to 1.1 eV too narrow, and can close."], "caution": "Some of these results are doubtful; see the notes after them.", "structure": {"cell": {"a": 3.956, "c": 7.386}, "sites": [["Na", "1a", 0, 0, 0], ["Cu", "1b", "1/3", "2/3", 0.2802], ["Cd", "1c", "2/3", "1/3", 0.605], ["S", "1b", "1/3", "2/3", 0.7616], ["S", "1c", "2/3", "1/3", 0.2609]], "relaxed_in": "r²SCAN", "starting_structure": "a calculated one, made by putting other elements into a structure from the Materials Project or the Crystallography Open Database and relaxing it with the learned potential PET-OMat"}, "values": {"filled_shells": {"Cu 3d": {"electrons_per_atom": 9.8, "centre_eV": -2.3, "lower_mark_eV": -4.1, "upper_mark_eV": -1.4}, "Cd 4d": {"electrons_per_atom": 10.0, "centre_eV": -9.37, "lower_mark_eV": -9.6, "upper_mark_eV": -8.9}, "S 3p": {"electrons_per_atom": 5.2, "centre_eV": -3.98, "lower_mark_eV": -5.9, "upper_mark_eV": -1.8}}, "shares_within_0.3_eV_of_the_valence_band_top_percent": {"Cu 3d": 52, "S 3p": 43, "the rest": 5}, "shares_within_0.3_eV_of_the_conduction_band_bottom_percent": {"S 3p": 13, "Cu 3d": 8, "the rest": 79}, "shares_of_the_highest_filled_state_percent": {"Cu 3d": 52, "S 3p": 45, "the rest": 3}, "shares_of_the_lowest_empty_state_percent": {"Cu 3d": 8, "S 3p": 5, "the rest": 88}}, "ground_state": {"method": "r²SCAN", "program": "our DFT code", "energy_above_hull_meV_per_atom": 12, "magnetic_order": "none"}, "notes_on_the_results": {"notes": ["The rest of the states lies in shells that aren't named, such as most elements' outer s, or in no orbital, as between the atoms. At the conduction-band bottom it is so large that the named shells are a poor description. Most metals' empty p shells aren't projected on, so their neighbours' counts and shares take in part of that weight."]}, "run_times": {"this_property": ["Our DFT code, r²SCAN single point with density of states (5 atoms, 324 k-points, 2,048-point k-mesh for the density of states): 52 s on 4 vCPUs (Intel Xeon)."]}}